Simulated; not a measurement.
{"formula": "YNb2B6", "space_group": "P6/mmm", "property": "plasma frequency and Fermi velocity", "method": {"name": "r²SCAN", "program": "The DFT code and BoltzTraP2 26.3.1", "known_error": "In our tests on 28 metals, its plasma frequencies missed the measured ones by 13% in the median and were mostly too high, most of all in the magnets Fe and FeSn, at 1.7 and 2.6 times the measured."}, "notes": ["BoltzTraP2 interpolated the bands from 462 irreducible k-points. The sums over the Fermi surface are at 300 K, without spin–orbit coupling. The plasma frequency is Drude's, unscreened. All electrons are taken to have one mean free path λ, which isn't calculated. Correlations that make electrons heavier are left out."], "structure": {"cell": {"a": 5.453, "c": 3.497}, "sites": [["Y", "1a", 0, 0, 0], ["Nb", "2c", "1/3", "2/3", 0], ["B", "6k", 0.3392, 0, 0.5]], "relaxed_in": "r²SCAN", "starting_structure": "a calculated one from the Alexandria database"}, "values": {"plasma_frequency_eV": 5.93, "rms_fermi_velocity_1e5_m_per_s": 7.77, "resistivity_times_mean_free_path_1e-16_ohm_m2": 11.2, "lowest_plasma_frequency_eV": 5.64, "highest_plasma_frequency_eV": 6.07, "resistivity_times_mean_free_path_along_best_axis_1e-16_ohm_m2": 10.9, "resistivity_times_mean_free_path_along_worst_axis_1e-16_ohm_m2": 11.8}, "ground_state": {"method": "r²SCAN", "program": "dft", "energy_above_hull_meV_per_atom": 47, "magnetic_order": "none"}, "notes_on_the_results": {"notes": ["The plasma frequency is 6.07 eV in the ab plane and 5.64 along c, with a root mean square of 5.93. On their own k-mesh, these sums have 0.22 states per eV and atom at the Fermi level.", "The resistivity times λ is 10.9 × 10⁻¹⁶ Ω m² in the ab plane and 11.8 along c, with a harmonic mean of 11.2."]}, "run_times": {"this_property": ["r²SCAN single point with band energies, 2 runs (9 atoms, 539 k-points): 6 s (bands at 84 k-points) and 8 s (bands at 190 k-points) on 4 vCPUs (AMD EPYC).", "r²SCAN single point with band energies, 3 runs (9 atoms, 539 k-points): from 6 s to 6 s (both of those: bands at 320 k-points) on 16 vCPUs (AMD EPYC), summing to 18 s.", "BoltzTraP2, band interpolation and Boltzmann transport, 3 runs (9 atoms): from 11 s (5 bands, 190 irreducible k-points) to 12 s (5 bands, 462 irreducible k-points) on 4 vCPUs, summing to 35 s.", "Together these used 8.1 vCPU-minutes."]}}